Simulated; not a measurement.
{"series": "H in place of O, in a stack of monoclinic HfO₂(010) between TiN(001) electrodes, by its depth", "what_changes": "its depth", "about": "These values are gathered from the members' own records, and the series may have further members that aren't given here. A pair of members is compared in the methods that have both. The methods disagree on it if two put it in opposite orders, each by more than any stated margin, and it's otherwise too close to tell if one is within that margin. Signs are counted likewise. A percentage is null where the mean size is within the margin. Agreement between methods doesn't show that they're right.", "quantities": [{"quantity": "the formation energy at the electrode's Fermi level, with atoms from their elements, in eV", "methods_and_checks": ["Plane-wave PAW DFT, with waves that fade out about a cutoff of 510 eV and end at 561, a shifted 2×2×1 k-mesh and 0.2 eV of Gaussian smearing, extrapolated to none. The meta-GGA r²SCAN relaxed all the atoms, and so did the screened hybrid HSE06 for a defect that was put over 3.5 Å into the oxide. The other values, with the meta-GGA LAK's and the GGA PBEsol's, are single points on r²SCAN's structures. Each functional's last run had a search for lower electronic states, and a free spin unless a note says otherwise. A hybrid gives the oxide the widest gap of these, and is the least suited to the metal. Against 10 measured barriers for electrons, in stacks with stoichiometric interfaces, HSE06 was 1.34 eV off on average (42% of their size), mostly too low. That failed our check, as it did no better between like cases than predicting no change. Against 8 measured barriers for electrons, in stacks with oxidised interfaces, HSE06 was 0.80 eV off on average (25% of their size), mostly too low. That failed our check, as it did no better between like cases than predicting no change. A defect's shift of the barrier had the measured sign in 9 of 9 cases in HSE06, as a median over sites, though 7 of those medians were under 0.1 eV. No formation energy or size of a shift was checked. The cell is neutral, so any charge on the defect comes from the electrodes, whose Fermi level sets it. Every value is for this cell's 9.4 × 10¹³ defects per cm², with no correction to a lone defect. Inside the oxide that density favours smaller charges, lowers a positive defect's levels and raises a negative one's. No value has vibrations or temperature. The electrode has drawn O outwards, so that the oxide's outer layers are rebuilt and have O vacancies of their own. "], "members": [{"member": "1.8 Å from the electrode's outer plane at interface 1, where O126 had three Hf and one Ti", "note": "The clean oxide has filled states of its own in its gap, 0.6 eV under the Fermi level in r²SCAN.", "HSE06": 5.06, "LAK": 5.03, "r²SCAN": 5.15, "PBEsol": 4.81}, {"member": "9.9 Å from the electrode's outer plane at interface 1, in the monoclinic HfO₂, where O198 had three Hf", "note": "Its charge state is +1 in HSE06, LAK and r²SCAN. The clean oxide has filled states of its own in its gap, 0.6 eV under the Fermi level in r²SCAN.", "HSE06": 5.72, "LAK": 5.89, "r²SCAN": 5.85}], "agreement": {"margin": 0.05, "all methods": {"on_each_member's_sign": {"agree": 2, "disagree": 0}, "on_each_pair's_order": {"agree": 1, "disagree": 0}}, "LAK against HSE06": {"on_each_member's_sign": {"agree": 2, "disagree": 0}, "on_each_pair's_order": {"agree": 1, "disagree": 0}, "mean_difference": 0.07, "mean_absolute_difference_as_percent_of_the_mean_size": 1.9, "mean_absolute_difference_in_changes_between_members_as_percent_of_their_mean_size": 30.3}, "r²SCAN against HSE06": {"on_each_member's_sign": {"agree": 2, "disagree": 0}, "on_each_pair's_order": {"agree": 1, "disagree": 0}, "mean_difference": 0.11, "mean_absolute_difference_as_percent_of_the_mean_size": 2.0, "mean_absolute_difference_in_changes_between_members_as_percent_of_their_mean_size": 6.1}}}]}